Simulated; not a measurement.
{"series": "Cu(CH3)*, on the clean faces of conductors", "what_changes": "the face", "about": "These values are gathered from the members' own records, and the series may have further members that aren't given here. A pair of members is compared in the methods that have both. The methods disagree on it if two put it in opposite orders, each by more than any stated margin, and it's otherwise too close to tell if one is within that margin. Signs are counted likewise. A percentage is null where the mean size is within the margin. Agreement between methods doesn't show that they're right.", "quantities": [{"quantity": "the energy of Cu(solid) + CH4(g) → Cu(CH3)* + 0.5 H2(g), in eV", "methods_and_checks": ["Plane-wave PAW DFT. rev-vdW-DF2 made the structures and vibrations, from starts that learned potentials proposed, and r²SCAN+rVV10, optB88-vdW and RPBE are single points on those structures. optB88-vdW is close kin to rev-vdW-DF2, so their agreement shows little, and RPBE has no dispersion, so it binds large fragments too weakly. A star marks what is adsorbed. Each fragment is alone in its cell on a clean face, where a film that grows is crowded and rough. Energies are electronic, with no zero-point energy unless they say so. Against 9 binding energies of H, O and small molecules on Ru, Rh and Ir, derived from measurements, the mean absolute error was 0.33 eV (29% of the mean size) in rev-vdW-DF2, 0.49 (43%) in r²SCAN+rVV10, 0.33 (29%) in optB88-vdW and 0.29 (25%) in RPBE. In rev-vdW-DF2, all of them were too strong. RPBE's error is mostly that of NH₃ and two alkanes, which it binds too weakly or not at all. In rev-vdW-DF2, 7 differences between them of over 0.2 eV (0.61 on average) were 25% off, and 100% had the right sign. So rev-vdW-DF2 missed our pass mark (0.2 eV and 25%, with differences under 50% off and 85% right in sign). Trends between faces are barely tested. No measured case had a halogen, a precursor or a large ligand, or was on Mo or a compound. In all 26 whole reactions that were checked against tabulated enthalpies (of metal halides, carbonyls and RuO₄), all four methods put the way from the gaseous precursor to the film too far uphill, by a mean 1.6 to 1.9 eV a molecule (47% to 57% of the mean size). Their spread doesn't show this error, and how it's shared among the steps is unknown."], "members": [{"member": "Cu(111)", "rev-vdW-DF2": 1.46, "r²SCAN+rVV10": 1.56, "optB88-vdW": 1.4, "RPBE": 1.57}, {"member": "η₂-CuAl(001)", "rev-vdW-DF2": 0.46, "r²SCAN+rVV10": 0.56, "optB88-vdW": 0.41, "RPBE": 0.71}, {"member": "θ-CuAl₂(001)", "rev-vdW-DF2": 0.72, "r²SCAN+rVV10": 0.85, "optB88-vdW": 0.7, "RPBE": 0.79}, {"member": "θ-CuAl₂(101)", "rev-vdW-DF2": 0.53, "r²SCAN+rVV10": 0.39, "optB88-vdW": 0.55, "RPBE": 0.79}], "agreement": {"margin": 0.05, "all methods but RPBE": {"on_each_member's_sign": {"agree": 4, "disagree": 0}, "on_each_pair's_order": {"agree": 5, "disagree": 1}}, "all methods": {"on_each_member's_sign": {"agree": 4, "disagree": 0}, "on_each_pair's_order": {"agree": 4, "disagree": 1, "too_close_to_tell": 1}}, "r²SCAN+rVV10 against rev-vdW-DF2": {"on_each_member's_sign": {"agree": 4, "disagree": 0}, "on_each_pair's_order": {"agree": 5, "disagree": 1}, "mean_difference": 0.0475, "mean_absolute_difference_as_percent_of_the_mean_size": 14.8, "mean_absolute_difference_in_changes_between_members_as_percent_of_their_mean_size": 25.4}, "optB88-vdW against rev-vdW-DF2": {"on_each_member's_sign": {"agree": 4, "disagree": 0}, "on_each_pair's_order": {"agree": 6, "disagree": 0}, "mean_difference": -0.0275, "mean_absolute_difference_as_percent_of_the_mean_size": 4.7, "mean_absolute_difference_in_changes_between_members_as_percent_of_their_mean_size": 8.5}, "RPBE against rev-vdW-DF2": {"on_each_member's_sign": {"agree": 4, "disagree": 0}, "on_each_pair's_order": {"agree": 5, "disagree": 0, "too_close_to_tell": 1}, "mean_difference": 0.173, "mean_absolute_difference_as_percent_of_the_mean_size": 21.8, "mean_absolute_difference_in_changes_between_members_as_percent_of_their_mean_size": 22.3}}}]}